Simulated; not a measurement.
{"formula": "Cs3RuF7", "space_group": "P4/mbm", "property": "magnetic ground state among collinear orders", "method": {"name": "r²SCAN", "program": "dft", "known_error": "On insulators without a U in our tests, it told rightly whether a magnet has a net moment or is an antiferromagnet in 124 of 135, missed measured ordered moments by 0.4 μB on average, and gave an order to 9 of 22 that really have none. Its competing phases and elements may have used any of our builds. Put on one zero, their energies agreed within 0.13 meV per atom in nine of ten, but about one magnetic run in fifty ended in another state."}, "notes": ["The moments are spins alone, and a site's is that within a sphere whose radius is about 0.4 of its atom's shortest bond. That holds only a third to three quarters of a 4d or 5d ion's spin.", "A label such as F2 counts that element's sites, in the structure's order."], "caution": "Some of these results are doubtful; see the notes after them.", "values": {"magnetic_order": "ferromagnetic", "kind_of_order_is_decided_in_this_method": false, "net_moment_μB_per_formula_unit": 2.0, "magnetisation_T": 0.1, "site_moments_μB": {"Ru": 1.18, "F2": 0.04, "F3": 0.07}, "list_of_orders": [{"order": "spins opposed in none of the Ru–Ru pairs at 6.00 Å and all at 6.25 Å", "energy_meV_per_magnetic_atom": -0.2}, {"order": "spins opposed in half of the Ru–Ru pairs at 6.00 Å and all at 6.25 Å", "energy_meV_per_magnetic_atom": -0.1}, {"order": "parallel spins", "energy_meV_per_magnetic_atom": 0}, {"order": "spins opposed in all of the Ru–Ru pairs at 6.00 Å and all at 6.25 Å", "energy_meV_per_magnetic_atom": 0.0}]}, "structure": {"cell": {"a": 8.484, "c": 6.255}, "sites": [["Cs", "2a", 0, 0, 0], ["Cs", "4h", 0.1892, 0.6892, 0.5], ["Ru", "2d", 0, 0.5, 0], ["F", "2b", 0, 0, 0.5], ["F", "4g", 0.162, 0.662, 0], ["F", "8k", 0.3866, 0.8866, 0.2159]], "relaxed_in": "r²SCAN", "starting_structure": "a calculated one from the Alexandria database"}, "ground_state": {"method": "r²SCAN", "program": "dft", "energy_above_hull_meV_per_atom": 0}, "notes_on_the_results": {"notes": ["By their coarse meshes of k-points, the list's energies can be several meV off.", "The lowest orders that were compared lie within 1 meV per magnetic atom of each other, so in this method the crystal would order only below about 10 K, if at all, unless other pairs of spins couple more strongly.", "The magnetic order is undecided, since the lowest states are too close to rank with confidence. One of them has opposed spins and no net moment, and the values are for another.", "No state is clearly lower than this one, of those found from seven collinear starts. The list's distances and energies, per Ru, are from rougher runs with fewer k-points, on the structure relaxed from parallel spins. With the full k-points, and relaxed only where that promised a gain, the best other state lies 0.1 meV per Ru lower. That is so slight that parallel spins are shown by convention. The gap depends on the order: in r²SCAN and on the same k-points, another state, with opposed spins and no net moment, has a gap that is 0.06 eV wider. The list leaves out further states, from +0.1 up.", "Without a U, the gap in r²SCAN of a compound with moments on an open d shell can be several times too narrow.", "The ground state leaves out spin–orbit coupling, which is strong on Ru, and can change or remove the moments, and with them the order and any gap."]}}